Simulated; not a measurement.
{"formula": "V4Ni2Rh3", "space_group": "C2/m", "property": "magnetic ground state among collinear orders", "method": {"name": "r²SCAN", "program": "dft", "known_error": "On metals of V to Ni other than oxides and halides in our tests, it told rightly whether a magnet has a net moment or is an antiferromagnet in 82 of 96, made strong magnets' net moments 14% too large on average, and gave moments to 13 of 22 that have no magnetic order. Its competing phases and elements may have used any of our builds. Put on one zero, their energies agreed within 0.13 meV per atom in nine of ten, but about one magnetic run in fifty ended in another state."}, "notes": ["The moments are spins alone, and a site's is that within a sphere whose radius is about 0.4 of its atom's shortest bond.", "A label such as V1 counts that element's sites, in the structure's order.", "Plain r²SCAN's moments in the antiferromagnetic metals that we tested were about right where the measured ones are large, but 1 to 2 μB too high where those are about 2 μB or less. Plain r²SCAN also gives moments, small or large, to many metals that have no magnetic order."], "caution": "Some of these results are doubtful; see the notes after them.", "values": {"magnetic_order": "antiferromagnetic", "kind_of_order_is_decided_in_this_method": true, "net_moment_μB_per_formula_unit": 0.0, "site_moments_μB": {"V1": [0.53, -0.53], "V2": [0.78, -0.78]}, "list_of_orders": [{"order": "the ground state's order (spins opposed in all of the V2–V2 pairs at 2.58 Å, none of the V1–V1 pairs at 2.64 Å and all of the V1–V2 pairs at 3.62 Å)", "energy_meV_per_magnetic_atom": -5.4}, {"order": "spins opposed in half of the V2–V2 pairs at 2.58 Å, none of the V1–V1 pairs at 2.64 Å and all of the V1–V2 pairs at 3.62 Å", "energy_meV_per_magnetic_atom": -4.3}, {"order": "spins opposed in all of the V2–V2 pairs at 2.58 Å, none of the V1–V1 pairs at 2.64 Å and none of the V1–V2 pairs at 3.62 Å", "energy_meV_per_magnetic_atom": -3.7}, {"order": "parallel spins (0.5 μB on only half of the V)", "energy_meV_per_magnetic_atom": 0}]}, "structure": {"cell": {"a": 8.355, "b": 3.744, "c": 7.758, "beta": 108.2}, "sites": [["V", "4i", 0.013, 0, 0.3359], ["V", "4i", 0.3328, 0, 0.1114], ["Ni", "4i", 0.3362, 0, 0.782], ["Rh", "2a", 0, 0, 0], ["Rh", "4i", 0.3309, 0, 0.4345]], "relaxed_in": "r²SCAN", "starting_structure": "a calculated one from the Alexandria database"}, "ground_state": {"method": "r²SCAN", "program": "dft", "energy_above_hull_meV_per_atom": 78}, "notes_on_the_results": {"notes": ["By their coarse meshes of k-points, the list's energies can be several meV off.", "Spins are opposed in all of the V2–V2 pairs at 2.63 Å and in none of the V1–V2 pairs at 2.68 Å. The spins form (100) layers 1.3 Å apart, three up and three down.", "This is the lowest state found from 14 collinear starts. The list's distances and energies, per V, are from rougher runs with fewer k-points, on the structure relaxed from parallel spins. With the two compared states relaxed and with the full k-points, this state lies 7.7 meV per V below parallel spins. The list leaves out further states, from −2.5 up."]}}